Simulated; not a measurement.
{"title": "The resistivity that dilute Hf adds to CoSi2", "method": "Plane-wave PAW DFT in our DFT code, at 570 eV with a Fermi–Dirac smearing of 0.1 eV. In a small cell of 81 sites, r²SCAN relaxed each defect from one or more shaken starts with no symmetry, and the lowest end was searched for lower electronic and magnetic states in each functional but LAK, which is run without spin, and only where r²SCAN finds no moment. A moment that gains under 0.01 eV is dropped. That form, and up to two within 0.2 eV of it, were then relaxed with their symmetry held in a large cell of 192 sites at the crystal's own lattice, which chose between them. The resistivity is that of a lone defect in the infinite metal, to all orders in the large cell's self-consistent potential (on 4×4×4 k-points), and is averaged over its equivalent sites and orientations. One at.% is one defect for each 100 of the crystal's atoms. At the Co site, a separate search in that small cell began with the guest in holes beside the empty site, or in the place of an unlike neighbour that had moved onto it. A few of its lowest new ends were further starts, and were ranked in the large cell too. One is taken if it's lower by about 0.02 eV or more. At the Co site, a lower form of another sort, with the guest well off that site or a host atom off its own, is given separately, as a pair. Its gain is from the final runs, while the energies of the next lowest ends are the relaxations', so the two can differ. PBEsol, RPBE and LAK take the same structure, scaled to their own volume of the crystal. It's the cold, dilute limit, with no phonons, clusters or Kondo effect, and with no spin–orbit coupling unless that is named.", "our tests": "In our r²SCAN tests on about ten symmetric defects in six good metals, a denser mesh or a smearing of 0.04 eV changed the resistivity by at most 2%, and a cell of half the size by at most 4% (or 5% for one very weak scatterer). On 28 impurities' places, about twice as many fresh starts of the same kinds found nothing lower by more than about 0.01 eV, but other kinds of start often did. The functionals' spread is no bound on the error. Every guest between the sites also had a separate search, which began with it in a host atom's place. That found a lower form for about one in twelve, all in compounds, and their records give that form or tell of it. About half of all the guests between the sites also had a wider search in VASP, which led to a form lower than ours for about 4% of them, so some of the rest probably have one too. Where H, B, C, N, O, F, P, S, Cl or Ar stands for a host atom, it was also searched from farther off that site. That found a lower form or pair at about one site in five, as their records say. Other guests had that search only in a few roomy hosts. About 600 of the searched sites also had a wider search in VASP, which led to a still lower form or pair at about 4% of them, so some of the rest probably have one too.", "lab check": "This method passed its lab check on elemental metals. The main method differed from the measured residual resistivities of 67 solutes and vacancies, in 12 elemental metals, by 30% on average, where our limit for passing is 35%. The 6 vacancies were off by a factor of 1.6 on average (5 too high), and the 12 solutes in cobalt by a factor of 1.6 on average (11 too low). The worst was a magnetic solute, too low by a factor of 4.9 in r²SCAN, but within a quarter in three other functionals. The main method differed from 6 less certain values, among them Ru's only two, by a factor of 2.3 on average. We found no measurement for Rh, Ir or a compound.", "host": {"formula": "CoSi2", "structure": "fluorite", "space group": "Fm-3m (225)", "a, b and c in r²SCAN, Å": [5.316, 5.316, 5.316]}, "defects": [{"defect": "Hf between the sites", "the added resistivity in the dilute limit, in µΩ·cm per at.%, as a mean over directions": {"r²SCAN": 5.8, "PBEsol": 6.03, "RPBE": 5.76, "LAK": 5.45}, "the methods' range, as % of their mean": 10, "that resistivity from the small cell, in r²SCAN": {"relaxed": 5.63, "relaxed, with spin–orbit coupling": 5.69}, "the relaxed defect, in r²SCAN": {"nearest atoms' distances from it, Å (and those of their sites in the perfect crystal)": ["8 Si at 2.54 (2.30)", "6 Co at 2.64 (2.66)"], "largest move of a host atom, Å": 0.23, "swelling of the crystal at a fixed number of sites, Å³, from the stress": 21.0, "Bader charge, e": 1.36, "host atoms' median Bader charges, e": {"Co": -1.17, "Si": 0.58}}, "search": {"starts": 1}}, {"defect": "Hf off the middle of the Co site", "the added resistivity in the dilute limit, in µΩ·cm per at.%, as a mean over directions": {"r²SCAN": 20.3, "PBEsol": 19.6, "RPBE": 19.7, "LAK": 20.9}, "the methods' range, as % of their mean": 6, "that resistivity from the small cell, in r²SCAN": {"relaxed": 25.9, "with the host's atoms left on their sites": 25.1, "relaxed, with spin–orbit coupling": 26.0}, "the relaxed defect, in r²SCAN": {"nearest atoms' distances from it, Å (and those of their sites in the perfect crystal)": ["4 Si at 2.46 (1.92)", "4 Si at 2.85 (2.96)"], "largest move of a host atom, Å": 0.54, "distance from the site's middle, Å": 0.96, "swelling of the crystal at a fixed number of sites, Å³, from the stress": 16.1, "Bader charge, e": 1.23, "host atoms' median Bader charges, e": {"Co": -1.17, "Si": 0.58}}, "search": {"starts": 1}, "doubts": ["Some of these results are doubtful; see the notes after them."], "notes_on_the_results": {"doubts": ["The small cell's value is 28% higher, so the large one's may not have converged.", "In r²SCAN it's only metastable, since the same atoms are 0.51 eV lower as a pair: Hf on one of Si's sites, near Si on the Co site."]}}, {"defect": "Hf on the Si site", "the added resistivity in the dilute limit, in µΩ·cm per at.%, as a mean over directions": {"r²SCAN": 13.3, "PBEsol": 13.4, "RPBE": 12.5, "LAK": 12.8}, "the methods' range, as % of their mean": 7, "that resistivity from the small cell, in r²SCAN": {"relaxed": 13.3, "with the host's atoms left on their sites": 11.2, "relaxed, with spin–orbit coupling": 13.4}, "the relaxed defect, in r²SCAN": {"nearest atoms' distances from it, Å (and those of their sites in the perfect crystal)": ["4 Co at 2.41 (2.30)", "6 Si at 2.74 (2.66)"], "largest move of a host atom, Å": 0.11, "swelling of the crystal at a fixed number of sites, Å³, from the stress": 12.0, "Bader charge, e": 1.57, "host atoms' median Bader charges, e": {"Co": -1.16, "Si": 0.58}}, "search": {"starts": 1}}], "lower pairs": [{"defect": "Hf on one of Si's sites, near Si on the Co site", "the added resistivity in the dilute limit, in µΩ·cm per at.%, as a mean over directions": {"r²SCAN": 16.7, "PBEsol": 16.9, "RPBE": 16.5, "LAK": 16.2}, "the methods' range, as % of their mean": 4, "its energy less that of Hf off the middle of the Co site, which has the same atoms, eV": {"r²SCAN": -0.51, "PBEsol": -0.46, "RPBE": -0.52}, "that resistivity from the small cell, in r²SCAN": {"relaxed": 16.6, "relaxed, with spin–orbit coupling": 16.7}, "the relaxed defect, in r²SCAN": {"nearest atoms' distances from it, Å (and those of their sites in the perfect crystal)": ["3 Co at 2.38 (2.28)", "1 Si at 2.52 (0.08)", "3 Si at 2.71 (2.61)", "3 Si at 2.81 (2.71)"], "largest move of a host atom, Å": 2.43, "distance from the site's middle, Å": 2.39, "its distance from the nearest site, which is Si's, Å": 0.08, "host atoms that moved over 1 Å": ["Si by 2.43 Å, to 0.13 Å from the nearest site, which is Co's"], "swelling of the crystal at a fixed number of sites, Å³, from the stress": 19.6, "Bader charge, e": 1.54, "host atoms' median Bader charges, e": {"Co": -1.18, "Si": 0.58}}, "search": {"starts": 3, "of which ended in this form": 1, "next lowest ends, in r²SCAN": [{"eV higher, in the large cell": 0.2, "nearest atoms": {"Si": 8, "Co": 5}, "shortest distance, Å": 2.53}, {"eV higher, in the large cell": 0.5, "nearest atoms": {"Si": 8}, "shortest distance, Å": 2.46}]}, "doubts": ["Some of these results are doubtful; see the notes after them."], "notes_on_the_results": {"doubts": ["In r²SCAN the pair is hardly bound, if at all, as its energy is +0.08 eV against two separate defects, Hf on the Si site and Si on the Co site."]}}], "where it sits": {"about": "Each place's energy over the lowest one's, in eV, with any host atom that it replaces returned to the crystal. Vibrations are left out, and this doesn't say how much dissolves. Those of the lower pairs that have a displaced host atom are left out of all this, and can be the lowest near a bound. The energies depend on the host's chemical potentials, and are given at the two outer bounds, where one of its own point defects costs nothing. A compound that forms a second phase first can stop an eV or more short of either. A functional is left out if those defects lack it, or if in it they would form by themselves. A place that is lowest at both bounds is lowest at any composition, and otherwise these don't settle it.", "at the bound that is rich in Co": {"between the sites": {"r²SCAN": 0.0, "PBEsol": 0.0, "RPBE": 0.14}, "off the middle of the Co site": {"r²SCAN": 2.01, "PBEsol": 1.85, "RPBE": 1.95}, "on the Si site": {"r²SCAN": 0.0, "PBEsol": 0.03, "RPBE": 0.0}}, "at the bound that is rich in Si": {"between the sites": {"r²SCAN": 0.0, "PBEsol": 0.0, "RPBE": 0.0}, "off the middle of the Co site": {"r²SCAN": 1.07, "PBEsol": 1.0, "RPBE": 0.91}, "on the Si site": {"r²SCAN": 0.47, "PBEsol": 0.46, "RPBE": 0.32}}, "halfway between those": {"between the sites": {"r²SCAN": 0.0, "PBEsol": 0.0, "RPBE": 0.0}, "off the middle of the Co site": {"r²SCAN": 1.54, "PBEsol": 1.42, "RPBE": 1.36}, "on the Si site": {"r²SCAN": 0.24, "PBEsol": 0.25, "RPBE": 0.09}}}, "series": ["The resistivity of Hf between the sites in conductors for wiring", "The resistivity of foreign atoms between the sites of CoSi2", "The resistivity of Hf in place of an atom in conductors for wiring", "The resistivity of foreign atoms on the Co site of CoSi2", "The resistivity of foreign atoms on the Si site of CoSi2", "The resistivity of Hf paired with a vacancy or a displaced atom in conductors for wiring"], "structures, in r²SCAN": {"crystal": {"primitive vectors, Å": [[0.0, 2.658, 2.658], [2.658, 0.0, 2.658], [2.658, 2.658, 0.0]], "atoms, Å": ["Co 0 0 0", "Si 1.329 1.329 1.329", "Si 3.987 3.987 3.987"], "supercell, in primitive vectors": [[4, 0, 0], [0, 4, 0], [0, 0, 4]]}, "Hf between the sites": {"place in the crystal, Å": [2.658, 2.658, 2.658], "nearest atoms, from there": ["Hf 0 0 0", "Si -1.464 -1.464 -1.464", "Si 1.464 1.464 1.464", "Si 1.464 1.464 -1.464", "Si -1.464 -1.464 1.464", "Si 1.464 -1.464 1.464", "Si -1.464 1.464 -1.464", "Si -1.464 1.464 1.464", "Si 1.464 -1.464 -1.464", "Co 0 0 -2.637", "Co 0 -2.637 0", "Co 2.637 0 0", "Co -2.637 0 0", "Co 0 2.637 0", "Co 0 0 2.637"]}, "Hf off the middle of the Co site": {"place in the crystal, Å": [0.0, 0.0, 0.0], "nearest atoms, from there": ["Hf 0 0.956 0", "Si -1.335 -1.173 1.335", "Si 1.335 -1.173 -1.335", "Si 1.335 -1.173 1.335", "Si -1.335 -1.173 -1.335", "Si 1.702 1.459 1.702", "Si -1.702 1.459 -1.702", "Si -1.702 1.459 1.702", "Si 1.702 1.459 -1.702", "Co -2.625 -2.555 0", "Co 0 -2.555 2.625", "Co 0 -2.555 -2.625", "Co 2.625 -2.555 0", "Co 2.639 2.575 0", "Co 0 2.575 -2.639", "Co 0 2.575 2.639", "Co -2.639 2.575 0", "Co 2.793 -0.031 2.793", "Co -2.793 -0.031 -2.793", "Co -2.793 -0.031 2.793", "Co 2.793 -0.031 -2.793", "Si 1.322 -3.926 -1.322", "Si -1.322 -3.926 1.322", "Si -1.322 -3.926 -1.322", "Si 1.322 -3.926 1.322"]}, "Hf on the Si site": {"place in the crystal, Å": [1.329, 1.329, 1.329], "nearest atoms, from there": ["Hf 0 0 0", "Co -1.393 -1.393 -1.393", "Co 1.393 1.393 -1.393", "Co 1.393 -1.393 1.393", "Co -1.393 1.393 1.393", "Si 0 0 2.74", "Si 0 2.74 0", "Si -2.74 0 0", "Si 2.74 0 0", "Si 0 -2.74 0", "Si 0 0 -2.74", "Si 2.669 2.669 0.01", "Si -2.669 -2.669 0.01", "Si 2.669 0.01 2.669", "Si -0.01 -2.669 2.669", "Si -2.669 0.01 -2.669", "Si -0.01 2.669 -2.669", "Si 0.01 2.669 2.669", "Si -2.669 -0.01 2.669", "Si -2.669 2.669 -0.01", "Si 0.01 -2.669 -2.669", "Si 2.669 -0.01 -2.669", "Si 2.669 -2.669 -0.01"]}, "Hf on one of Si's sites, near Si on the Co site": {"place of the site that lost its atom, Å": [0.0, 0.0, 0.0], "nearest atoms, from there": ["Si -0.075 -0.075 -0.075", "Hf 1.378 1.378 1.378", "Si -1.436 1.413 1.413", "Si 1.413 -1.436 1.413", "Si 1.413 1.413 -1.436", "Si -1.445 -1.445 -1.445", "Si -1.457 -1.457 1.437", "Si -1.457 1.437 -1.457", "Si 1.437 -1.457 -1.457", "Co -0.009 -2.663 2.657", "Co -0.009 2.657 -2.663", "Co -2.663 -0.009 2.657", "Co -2.663 2.657 -0.009", "Co 2.657 -0.009 -2.663", "Co 2.657 -2.663 -0.009", "Co -2.671 -2.671 -0.01", "Co -2.671 -0.01 -2.671", "Co -0.01 -2.671 -2.671", "Co 2.725 2.725 -0.054", "Co 2.725 -0.054 2.725", "Co -0.054 2.725 2.725", "Si -4.017 1.327 1.327", "Si 1.327 -4.017 1.327", "Si 1.327 1.327 -4.017", "Si 1.325 1.325 4.09", "Si 1.325 4.09 1.325", "Si 4.09 1.325 1.325"]}}, "run_times": ["r²SCAN relaxation of the perfect crystal in our DFT code (3 atoms): 4 s on 8 vCPUs (AMD EPYC).", "r²SCAN relaxations from several starts, without symmetry, in our DFT code, 5 runs (81 to 82 atoms): 301 to 796 s each on 16 vCPUs (AMD EPYC, AMD EPYC 9R45, Intel Xeon).", "r²SCAN search for lower electronic states in our DFT code, 4 runs (81 to 82 atoms): 167 to 732 s each on 16 vCPUs (AMD EPYC 9R45, Intel Xeon).", "PBEsol stresses of the perfect crystal, for its volume, in our DFT code (3 atoms): 7 s on 8 vCPUs (AMD EPYC).", "PBEsol search for lower electronic states in our DFT code, 4 runs (81 to 82 atoms): 68 to 590 s each on 16 vCPUs (AMD EPYC, AMD EPYC 9R45, Intel Xeon).", "RPBE stresses of the perfect crystal, for its volume, in our DFT code (3 atoms): 8 s on 8 vCPUs (AMD EPYC).", "RPBE search for lower electronic states in our DFT code, 4 runs (81 to 82 atoms): 115 to 237 s each on 16 vCPUs (AMD EPYC, Intel Xeon 6975P-C).", "r²SCAN relaxation in our DFT code, 5 runs (192 to 193 atoms): 114 to 625 s each on 16 vCPUs (Intel Xeon, Intel Xeon 6975P-C).", "r²SCAN residual resistivity in our DFT code, 10 runs (81 to 193 atoms): 40 to 618 s each on 16 vCPUs (AMD EPYC, AMD EPYC 9755, AMD EPYC 9R45, Intel Xeon, Intel Xeon Platinum 8259CL, Intel Xeon Platinum 8375C).", "PBEsol residual resistivity in our DFT code, 4 runs (192 to 193 atoms): 142 to 625 s each on 16 vCPUs (AMD EPYC, AMD EPYC 9755, Intel Xeon, Intel Xeon 6975P-C).", "RPBE residual resistivity in our DFT code, 4 runs (192 to 193 atoms): 269 to 507 s each on 16 vCPUs (AMD EPYC, Intel Xeon).", "LAK stresses of the perfect crystal, for its volume, in our DFT code (3 atoms): 12 s on 8 vCPUs (AMD EPYC).", "LAK residual resistivity in our DFT code, 4 runs (192 to 193 atoms): 300 to 918 s each on 16 vCPUs (AMD EPYC, Intel Xeon, Intel Xeon Platinum 8488C).", "r²SCAN+SOC residual resistivity in our DFT code, 4 runs (81 to 82 atoms): 409 to 2,476 s each on 16 vCPUs (Intel Xeon, Intel Xeon Platinum 8259CL).", "r²SCAN single point on the perfect supercell in our DFT code, 2 runs (81 to 192 atoms): 10 to 18 s each on 16 vCPUs (AMD EPYC).", "PBEsol single point on the perfect supercell in our DFT code (192 atoms): 19 s on 16 vCPUs (AMD EPYC).", "RPBE single point on the perfect supercell in our DFT code (192 atoms): 17 s on 16 vCPUs (AMD EPYC).", "r²SCAN stresses of the perfect crystal, for its volume, in our DFT code (3 atoms): 13 s on 8 vCPUs (AMD EPYC)."]}